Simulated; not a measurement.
{"formula": "AgIrF5", "space_group": "C2/c", "property": "magnetic ordering temperature, exchange couplings and magnons", "method": {"name": "r²SCAN fit to collinear orders' energies, with a classical Monte Carlo", "program": "The DFT code and UppASD 6.0.2", "known_error": "On insulators in our tests, it came within a quarter of the measured ordering temperature for 8 of 17, and was mostly too high."}, "notes": ["These values belong to the calculated collinear order, which may well not be the real one, and another order would have others.", "The couplings are from the energies of collinear orders, with the relaxed crystal held. 15 runs were made, in cells of up to 28 atoms. The k-meshes have 48 to 96 points.", "The model leaves out anisotropy, which can hold a collinear order against a small gain.", "The Curie–Weiss temperature is much rougher than an ordering temperature, and can have the wrong sign where couplings compete.", "A coupling's neighbours are the number of such pairs that an atom of its first site has, on average.", "With the same couplings, quantum spins S would have mean-field and Curie–Weiss temperatures (S + 1)/S times as large as these classical ones.", "The values leave out spin–orbit coupling.", "The remaining notes are on the crystal's structure and ground state.", "With spin–orbit coupling a gap in r²SCAN is usually too narrow, so it needn't be nearer the real one than the gap without.", "The magnetic orders were compared without spin–orbit coupling, which is strong on Ir, and can change which is lowest.", "r²SCAN can choose the wrong magnetic order, or give one to a crystal that really has none."], "caution": "Some of these results are doubtful; see the notes after them.", "structure": {"cell": {"a": 8.687, "b": 6.869, "c": 7.46, "beta": 109.7}, "sites": [["Ag", "4e", 0, 0.478, 0.25], ["Ir", "4a", 0, 0, 0], ["F", "4e", 0, 0.1065, 0.25], ["F", "8f", 0.0686, 0.2631, 0.9772], ["F", "8f", 0.2217, 0.0839, 0.6223]], "relaxed_in": "r²SCAN", "starting_structure": "a calculated one from the Alexandria database"}, "values": {"neel_temperature_K": null, "mean_field_temperature_K": null, "curie_weiss_temperature_K": -8.0, "model_keeps_the_order": false, "magnon_bandwidth_meV": null, "mean_spins_with_what_they_induce_μB": {"Ir": 1.0}, "chief_couplings": [{"pair": "Ir–Ir", "distance_Å": 3.73, "neighbours": 2, "spins": "opposed", "J_meV": -0.16}, {"pair": "Ir–Ir", "distance_Å": 5.54, "neighbours": 2, "spins": "parallel", "J_meV": -0.17}, {"pair": "Ir–Ir", "distance_Å": 5.54, "neighbours": 2, "spins": "parallel", "J_meV": 0.03}, {"pair": "Ir–Ir", "distance_Å": 5.8, "neighbours": 4, "spins": "opposed", "J_meV": -0.36}, {"pair": "Ir–Ir", "distance_Å": 7.46, "neighbours": 2, "spins": "parallel", "J_meV": -0.01}]}, "ground_state": {"method": "r²SCAN", "program": "dft", "energy_above_hull_meV_per_atom": 22, "magnetic_order": "antiferromagnetic"}, "notes_on_the_results": {"notes": ["They are fitted to E = −Σ J e·e over pairs of unit vectors, so a positive J favours parallel spins. There are 6 couplings, out to 7.5 Å, which take in those of longer bonds. Of the couplings, 1 is too small to tell from none, and taken as none. The fit has no separate term for one bond within that reach, at 7.45 Å, so its coupling is either missing or taken in by others. The fit misses the energies by 0.01 meV per spin, where those energies span 1.8 meV per spin.", "All of one atom's couplings add up to: Ir +1.44 meV. In such a sum each counts as positive where it favours this order. In the model, parallel spins lie 1.8 meV per spin above this order, with the structure held.", "Cooled in UppASD, the model ends in a spiral or canted state, 0.03 meV per spin below this order. That gain is 3.9% of the cooled state's energy. In that state the Ir–Ir pairs at 3.73 Å that are opposed in this order have a mean cosine of −0.22, and the Ir–Ir pairs at 5.54 Å that are parallel in this order have a mean cosine of 0.00.", "In a classical Monte Carlo (UppASD) the cooled state orders at 3.2 K, against 5.8 K in mean field. Since that state isn't the collinear order that was calculated, neither of its temperatures is given as a value.", "The remaining notes are on the crystal's structure and ground state.", "The crystal lies 22 meV per atom above another structure of this formula, one built by analogy with a form of AgGeF₅, in space group C2/c too but with its atoms arranged differently.", "Without a U, the gap in r²SCAN of a compound with moments on an open d shell can be several times too narrow."]}, "run_times": {"this_property": ["r²SCAN single point, 15 runs (spin-polarised): from 13 s (14 atoms, 96 k-points) to 77 s (28 atoms, 54 k-points) on 16 vCPUs (Intel Xeon), summing to 8.5 min.", "UppASD, classical Heisenberg Monte Carlo temperature scan with the model's ground state (2 spins and 12 couplings per cell, supercells of some thousands of spins): 28 s on 16 vCPUs (AMD EPYC).", "Together these used 2.4 vCPU-hours."]}}